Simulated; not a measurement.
{"material": "amorphous Si₇₅Ca₂₅ oxynitride with 51% N", "nominal_atomic_percent": {"Ca": 10.44, "N": 29.7, "O": 28.54, "Si": 31.32}, "how_its_cells_were_made": "The learned potential PET-MAD-S 1.6 cooled 6 melts of about 101 atoms (starting temperature 3800 to 4200 K) at 83 to 92 K/ps, with its pressure corrected to DFT's, to 45% of their starting temperature, and then to 300 K in a few ps. VASP, in r²SCAN+rVV10 without spin, then relaxed each glass's atoms and volume at 0 K. Springs kept the hot anions from pairing. So fast a quench leaves more disorder than a real glass has, and the composition may really crystallise or unmix.", "cell": "Number 1 of 6. One cell's values scatter about the glass's.", "atoms_in_the_cell": {"Ca": 10, "N": 30, "O": 29, "Si": 32}, "structure": {"method": "A learned potential's quench, last relaxed in r²SCAN+rVV10 by our DFT code.", "cubic_cell_side_angstrom": 10.8, "positions_angstrom": {"Ca": [[2.24, 7.47, 0.18], [6.05, 5.15, 3.5], [0.53, 0.17, 7.3], [4.09, 0.2, 2.61], [10.42, 7.51, 5.73], [2.25, 4.11, 6.52], [5.12, 1.09, 7.94], [8.74, 10.0, 4.02], [6.04, 6.1, 0.09], [9.08, 5.83, 2.94]], "N": [[1.01, 2.73, 10.22], [10.26, 5.16, 9.55], [4.05, 5.65, 2.12], [1.62, 5.27, 0.45], [6.26, 8.42, 10.77], [4.15, 2.61, 6.39], [9.16, 9.55, 9.69], [1.93, 3.95, 2.75], [8.88, 1.36, 8.13], [8.14, 9.87, 1.53], [2.64, 10.12, 0.62], [2.89, 1.55, 4.09], [4.82, 7.04, 4.45], [7.68, 3.71, 2.53], [10.14, 7.46, 7.98], [0.14, 8.69, 1.09], [10.56, 0.35, 0.72], [10.06, 3.38, 1.01], [1.76, 7.0, 3.03], [7.74, 4.48, 10.67], [4.36, 9.74, 4.5], [3.71, 8.08, 6.82], [8.15, 9.24, 7.5], [5.83, 4.95, 5.92], [1.84, 6.69, 8.5], [8.01, 4.52, 7.86], [6.38, 7.12, 6.96], [8.53, 5.81, 5.47], [10.76, 5.14, 4.39], [9.43, 3.08, 6.03]], "O": [[7.97, 1.75, 0.65], [8.48, 1.54, 4.09], [6.96, 8.79, 4.94], [1.57, 1.99, 6.46], [0.17, 5.19, 6.93], [1.48, 1.52, 1.82], [6.52, 1.08, 2.73], [0.18, 2.3, 3.9], [1.31, 9.8, 2.97], [10.04, 8.1, 3.59], [2.75, 5.49, 4.67], [3.53, 3.32, 0.51], [10.11, 0.29, 5.46], [6.75, 2.45, 6.86], [2.06, 9.5, 8.82], [8.05, 6.82, 9.39], [3.15, 1.31, 9.46], [5.84, 8.96, 2.56], [2.88, 4.02, 8.86], [3.9, 5.6, 7.31], [5.72, 0.19, 0.62], [3.28, 0.11, 6.64], [1.19, 8.84, 6.52], [4.45, 9.98, 9.36], [4.06, 6.3, 9.95], [7.41, 7.01, 1.99], [6.78, 0.01, 9.21], [6.05, 2.88, 4.4], [5.63, 9.86, 6.85]], "Si": [[9.63, 9.73, 0.51], [5.49, 8.62, 4.1], [2.97, 1.55, 5.76], [7.16, 0.54, 1.32], [1.4, 5.29, 3.68], [8.31, 3.38, 0.97], [0.34, 4.31, 10.73], [5.83, 9.87, 10.18], [2.97, 10.45, 9.83], [7.28, 5.6, 6.6], [0.19, 6.12, 8.34], [8.86, 8.13, 8.71], [0.6, 8.3, 2.75], [3.22, 5.67, 8.79], [2.67, 2.83, 9.99], [4.11, 9.6, 6.12], [3.46, 6.5, 3.5], [0.22, 1.97, 0.74], [8.33, 2.77, 7.37], [8.31, 10.66, 8.59], [7.25, 2.39, 3.45], [2.19, 8.24, 7.61], [1.68, 2.33, 3.28], [6.98, 8.47, 1.47], [9.84, 4.73, 5.73], [5.6, 3.27, 5.95], [2.85, 4.58, 1.42], [9.89, 1.81, 4.97], [8.52, 5.18, 9.38], [1.15, 10.31, 1.38], [4.81, 6.6, 6.34], [6.81, 8.73, 6.64]]}}, "density": {"method": "The volume that VASP's r²SCAN+rVV10 gave after the learned potential's quench.", "known_error": "It was 4% from the measured density (root mean square) in 45 oxide glasses and dense films.", "g_per_cm3": 2.88}, "thermal_conductivity": {"method": "Calculated by the harmonic theory of Allen and Feldman, in r²SCAN+rVV10 without spin, by our plane-wave PAW DFT code. That relaxed the cell's atoms again at its volume, to 0.003 eV/Å, and found its force constants by perturbation theory, at 500 eV and Γ. They were interpolated to 4×4×4 wavevectors, with the long-ranged forces of the Born charges. A mode's diffusivity sums its couplings to the others by the heat flux, and we gave that sum's delta function a Gaussian's standard deviation of 1.5 meV, which is four spacings of the lower half of the modes. The modes have Bose–Einstein statistics, and the structure is frozen at every temperature. Anharmonicity, the long free paths of sound waves, any electrons' heat and a film's interfaces are left out.", "known_error": "It usually reads low, and it failed its check on films. For about 55 bulk oxide glasses at room temperature, it gave a median 0.8 of the measured value, and 0.65 to 1.1 for eight in ten. About a quarter of those were measured as diffusivities, which we multiplied by our own heat capacities. For 19 oxide and nitride films the median was 0.8 too, but that range was 0.5 to 1.6, and it predicted the changes between one laboratory's films no better than assuming none. In–Zn and In–Ga–Zn oxides read 0.45 to 0.75, and no oxide of Hf or Zr could be checked. Other temperatures are nearly unchecked, and the cold values can be much lower still, as Si₃N₄'s was at 100 K.", "at_300_k_w_per_m_k": 1.02, "along_x_y_and_z_at_300_k_w_per_m_k": [0.968, 1.12, 0.972], "by_temperature_w_per_m_k": {"100 K": 0.438, "150 K": 0.656, "200 K": 0.815, "250 K": 0.933, "300 K": 1.02, "400 K": 1.14, "500 K": 1.21, "600 K": 1.26}}, "dielectric_response": {"method": "Perturbation theory in r²SCAN+rVV10 by our DFT code, on a shifted 2×2×2 mesh, with the ions' part from the harmonic modes at Γ. One soft mode can dominate that part in a cell.", "known_error": "These weren't themselves checked against measurements. In 356 oxide cells both constants were a median 2% above those of a method in VASP, whose static constant erred by about 25% against measured oxides. That one was 1.6 to 1.8 times too high for five of nine films with much La or Zr, and only 0.4 to 0.6 of the four highest measured constants, those of Nb₂O₅, SrTa₂O₆, LaLuO₃ and a bismuth borate.", "electronic_dielectric_constant": 3.31, "static_dielectric_constant": 9.01, "mean_born_charges_e": {"Ca": 2.44, "N": -2.28, "O": -1.95, "Si": 3.15}}, "run_times": ["r²SCAN+rVV10 relaxation, perturbation theory with a field and Allen–Feldman sums in our DFT code (101 atoms): 371 s on 16 vCPUs (AMD EPYC)."]}